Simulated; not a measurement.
{"formula": "AgAu", "space_group": "Pmmn", "property": "optical response and colour of a metal", "method": {"name": "r²SCAN", "program": "dft", "known_error": "In our tests on 21 metals, its reflectance near 633 nm missed the measured one by 4 percentage points in the median, but by 19 to 28 in copper, TiN and AuAl₂, and in an earlier test by 38 in VN."}, "notes": ["The spectrum is that of independent particles, without local fields or spin–orbit coupling. The free electrons' damping isn't calculated, but taken as 0.1 eV. The transitions between bands are smeared by 0.1 eV, and their lifetimes, which would smooth peaks and dips, are left out.", "A reflectance is a flat surface's at normal incidence, and the colour is that of its mirror reflection in daylight. They and ε are means over polarisations. The film is free-standing and has that mean ε, and the sunlight is AM1.5G. The sphere is far smaller than the wavelength, and a value for a range is a mean over photon energy.", "r²SCAN puts the filled d bands of Ag and Au too high, so any transitions from them begin too low, in a true metal by some tenths of an eV.", "The lowest plasmon is taken as the first energy at which ε₁ rises through zero with an ε₂ under 2, or under 5 if that zero is sharp."], "structure": {"origin_choice": 2, "cell": {"a": 2.884, "b": 4.806, "c": 5.027}, "sites": [["Ag", "2a", 0.25, 0.25, 0.0866], ["Au", "2b", 0.25, 0.75, 0.4113]], "relaxed_in": "r²SCAN", "starting_structure": "a calculated one from the Alexandria database"}, "values": {"unscreened_plasma_energy_of_free_electrons_eV": 8.47, "least_unscreened_plasma_energy_over_polarisations_eV": 7.78, "polarisation_of_plasmon_and_onset": "along a", "lowest_plasmon_eV": null, "interband_onset_eV": 1.41, "reflectance_percent": {"450 nm": 48, "550 nm": 81, "633 nm": 88, "650 nm": 89}, "permittivity_at_633_nm": {"ε1": -15, "ε2": 3.9}, "interband_ε2": {"0.5 eV": 11, "0.75 eV": 33, "1 eV": 16, "1.25 eV": 6.8, "1.5 eV": 4.5, "2 eV": 2.8, "3 eV": 5.8, "5 eV": 4.2}, "plasmonic_quality_−ε1/ε2_at_633_nm": 3.7, "colour_CIELAB": {"L*": 91, "a*": 0, "b*": 26, "C*": 26}, "sunlight_absorbed_by_an_opaque_piece_percent": 18, "daylight_through_a_10_nm_film_percent": 56, "width_of_hyperbolic_range_eV": 0.0, "absorption_of_a_small_sphere_in_water_um2_per_um3": {"400 to 700 nm": 36, "700 to 1350 nm": 1.2}, "mean_interband_ε2_from_800_to_2500_nm": 15}, "measured": ["Measured on Au0.5Ag0.5 (alloy, Fm-3m): plasma energy 9.02 eV (film, Drude term of a Drude plus two-critical-point model)."], "ground_state": {"method": "r²SCAN", "program": "dft", "energy_above_hull_meV_per_atom": 26, "magnetic_order": "none"}, "notes_on_the_results": {"notes": ["The free electrons' plasma energy is 8.47 eV (9.3 along a, 8.3 along b and 7.8 along c). The plasmon is given for light polarised along a, where the crystal conducts best. That polarisation's ε₁ first rises through zero at 5.87 eV, but with an ε₂ of 3.2 that is too damped to count as a plasmon. With such a loss a zero counts only if its width is under a fifth of its energy, and this one's width is 4.98 eV. That polarisation has no plasmon up to 24 eV.", "Up to 8 eV, the mean ε₂ of the transitions between bands has local peaks of 35 at 0.8 eV and 5.8 at 3.1 eV. For light polarised along a, the ε₂ of the transitions between bands first reaches 1 at 1.41 eV.", "At 633 nm, depending on the polarisation, it reflects 90% along a, 90% along b and 85% along c, a contrast of 5 points.", "The absorption of a small sphere of it in water has no strong, clear peak between 0.5 and 5 eV, but rises to 91 μm² per μm³ by 5 eV. The sphere's plasmon needs ε₁ near −3.5 and a small ε₂.", "From 5.72 eV to 6.17 eV, ε₁ is negative for one polarisation and positive for another. But to count as hyperbolic it has to be larger in size than ε₂ in both, and no such range is 0.05 eV wide. Within that stretch it comes nearest at 5.93 eV, where ε is 0.07 + 3.2i along a, −0.24 + 3.2i along b and 0.25 + 3.2i along c.", "The remaining notes are on the crystal's structure and ground state.", "The crystal lies 26 meV per atom above another structure of this formula, one built by analogy with a form of CuAu, in space group P4/mmm."]}, "run_times": {"this_property": ["r²SCAN single point with independent-particle optics (4 atoms, 840 k-points, 420-point k-mesh for the optics, 62 bands, k·p interpolation between the k-points): 76 s on 4 vCPUs (Intel Xeon)."]}}